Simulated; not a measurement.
{"formula": "ZrMoO5", "space_group": "C2/c", "property": "quasiparticle band gap", "method": {"name": "G₀W₀ from r²SCAN, without phonons or spin–orbit coupling, but for the values that name the coupling", "program": "dft", "known_error": "In our tests on 47 oxides of early transition metals, G₀W₀ from r²SCAN was nearly always too wide: by 0.3 eV on average against ten band gaps, and by 1.2 against 37 edges of absorption. With Ti, V or Cr that is probably partly because our basis is incomplete."}, "notes": ["For the gap with spin–orbit coupling, each band edge is moved as the coupling moves it in r²SCAN.", "Excitons absorb light below this gap: by some tens of meV in a covalent semiconductor, by up to several tenths of an eV in an oxide, and by 1 to 4 eV where molecular ions or separate groups, such as NO₂⁻ or VO₄³⁻, hold them.", "The DFT code gives the quasiparticle levels, and our own scripts extrapolate them in plane waves and k-points and interpolate them onto a denser mesh of k-points.", "Coordinates of k are in the reciprocal axes of the conventional cell."], "caution": "Some of these results are doubtful; see the notes after them.", "values": {"band_gap_eV": 4.51, "gap_type": "indirect, but nearly direct", "valence_top_at": "zone-boundary point k = (0, 1, 0)", "conduction_bottom_at": "Γ", "least_direct_gap_eV": 4.55, "least_direct_gap_at": "Γ", "numerical_error_eV": 0.08, "quasiparticle_weight_at_valence_top": 0.75, "quasiparticle_weight_at_conduction_bottom": 0.79, "gap_between_the_same_states_in_r²SCAN_eV": 2.49, "gap_between_the_same_states_with_bare_exchange_eV": 12.9, "band_gap_with_spin_orbit_eV": 4.51, "least_direct_gap_with_spin_orbit_eV": 4.55}, "structure": {"cell": {"a": 8.261, "b": 8.178, "c": 7.812, "beta": 119.01}, "sites": [["Zr", "4a", 0, 0, 0], ["Mo", "4e", 0, 0.385, 0.25], ["O", "4e", 0, 0.9515, 0.25], ["O", "8f", -0.0128, 0.2568, 0.062], ["O", "8f", 0.2016, 0.5059, 0.3435]], "relaxed_in": "r²SCAN", "starting_structure": "a calculated one from the Alexandria database"}, "ground_state": {"method": "r²SCAN", "program": "dft", "energy_above_hull_meV_per_atom": 88, "band_gap_eV": 2.49, "magnetic_order": "none"}, "notes_on_the_results": {"notes": ["Other k-points, in another valley or along a flat band, lie so near an edge in energy that whether the gap is direct is too close to tell. Taken at face value, the valence band is about as high at a point near k = (0, 0.5, 0) as at the zone-boundary point k = (0, 1, 0).", "On 32 k-points, with the screening and the empty bands cut off at 100 eV, G₀W₀'s gap is an unconverged 4.19 eV. Extrapolating the mesh, from 16 and 32 points, changes that by 0.00 eV. Extrapolating the basis, by runs with harder PAW files and cutoffs of up to 260 eV on a coarser mesh, and by a remainder that is fitted to higher cutoffs in small cells, changes it by +0.32 eV. The numerical error is about ±0.08 eV, mostly from the basis.", "Spin–orbit coupling changes r²SCAN's gap by under 0.02 eV."]}, "run_times": {"this_property": ["G₀W₀@r²SCAN quasiparticle energies with their ground state, 4 runs (14 atoms): from 9 s (2 k-points, 580 bands, 100 eV screening cutoff) to 92 s (16 k-points, 580 bands, 100 eV screening cutoff) on 4 vCPUs (Intel Xeon), summing to 2.8 min.", "G₀W₀@r²SCAN quasiparticle energies with their ground state, 2 runs (14 atoms): 38 s (2 k-points, 2,253 bands, 260 eV screening cutoff) and 47 s (32 k-points, 580 bands, 100 eV screening cutoff) on 16 vCPUs (Intel Xeon).", "r²SCAN single point with band energies (14 atoms, 45 k-points, bands at 10 k-points): 14 s on 4 vCPUs (Intel Xeon).", "r²SCAN+SOC single point with band energies (14 atoms, 45 k-points, with a search for the band edges over many further k-points): 20 s on 16 vCPUs (Intel Xeon).", "Together these used 40 vCPU-minutes."]}}